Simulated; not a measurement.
{"formula": "Cu3Au", "space_group": "Pm-3m", "property": "relaxed structure and ground state", "method": {"name": "r²SCAN+D4", "program": "dft", "in_general": "The crystal is relaxed with density functional theory in a plane-wave PAW code, using r²SCAN+D4, with spin. That is r²SCAN, a meta-GGA functional, with the D4 correction for dispersion forces. DFT starts from a learned potential's guess (PET-MAD or PET-OMat) where that lies near the starting structure, and from the starting structure too where the guess goes far. A few collinear magnetic orders are tried wherever a moment survives, and the relaxation keeps the starting symmetry unless such an order lowers it. All this is at 0 K, for perfectly ordered crystals, without zero-point energy, spin–orbit coupling or a Hubbard U. D4 adds an attraction between pairs of atoms, whose strength goes by their elements, their numbers of neighbours and their estimated charges, and a term for triples. For many elements the pairs' strength can change abruptly with the number of neighbours, which put steps of up to 40 meV per atom in the energies of their measured crystals as we scaled the cells. Such steps turned up with Be, Na, Mg, K, Ca, Cr, Mn, Fe, Co, Ni, Rb, Sr, Tc, Ru, Pd, In, Sn, Cs, Ba, Eu, Re, Os, Tl and Pb, though seldom with some of them. Smaller ones, of up to about 7 meV per atom, also turned up with some of the other elements, most often Mo and W."}, "structure": {"cell": {"a": 3.719}, "sites": [["Cu", "3c", 0, 0.5, 0.5], ["Au", "1a", 0, 0, 0]], "relaxed_in": "r²SCAN+D4", "starting_structure": "a measured one from the Crystallography Open Database", "before_relaxation": {"space_group": "Pm-3m", "cell": {"a": 3.74}, "sites": [["Cu", "3c", 0, 0.5, 0.5], ["Au", "1a", 0, 0, 0]]}}, "values": {"volume_Å3_per_atom": 12.86, "density_g_per_cm3": 12.51, "formation_energy_eV_per_atom": -0.034, "band_gap_eV": 0.0, "magnetic_order": "none"}, "measured": ["Measured at an unlisted temperature: a = 3.740 Å (Crystal Structures, page 89, 1973; COD 9013496). The relaxed volume is 1.7% smaller."], "notes_on_the_results": {"notes": ["Relaxed Cu₃Au: space group Pm-3m, 4 atoms in the primitive cell, 12.86 Å³ per atom, 12.51 g/cm³", "Neighbours: Cu has 8 Cu at 2.63 Å and 4 Au at 2.63 Å [cuboctahedron]. Au has 12 Cu at 2.63 Å [cuboctahedron]. The shortest Au–Au distance is 3.72 Å.", "Formation energy: −0.034 eV per atom, from fcc Cu (space group Fm-3m) and fcc Au (space group Fm-3m).", "Magnetism: no moments. No lower state came from starting with parallel spins.", "Band gap (r²SCAN+D4): none, so it is a metal. The density of states at the Fermi level, averaged over about 0.1 eV, is 0.26 per eV per atom."]}, "run_times": {"this_calculation": ["r²SCAN+D4 single point, 4 runs (4 atoms): from 2 s (686 k-points, light settings) to 8 s (686 k-points, spin-polarised, light settings) on 4 vCPUs (AMD EPYC), summing to 20 s.", "r²SCAN+D4 relaxation, 2 runs (4 atoms): 16 s (686 k-points, 4 steps) and 17 s (4,394 k-points, 3 steps) on 4 vCPUs (AMD EPYC).", "r²SCAN+D4 single point with band energies (4 atoms, 864 k-points, bands at 146 k-points): 6 s on 4 vCPUs (AMD EPYC).", "Together these used 3.9 vCPU-minutes."]}}